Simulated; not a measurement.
{"formula": "Hf3CrNi12", "space_group": "P4/mmm", "property": "plasma frequency and Fermi velocity", "method": {"name": "r²SCAN", "program": "The DFT code and BoltzTraP2 26.3.1", "known_error": "In our tests on 28 metals, its plasma frequencies missed the measured ones by 13% in the median and were mostly too high, most of all in the magnets Fe and FeSn, at 1.7 and 2.6 times the measured."}, "notes": ["BoltzTraP2 interpolated the bands from 693 irreducible k-points. The sums over the Fermi surface are at 300 K, without spin–orbit coupling. The plasma frequency is Drude's, unscreened. All electrons are taken to have one mean free path λ, which isn't calculated. Correlations that make electrons heavier are left out.", "These are the figures of the magnetic order that is given, and can change much with that order.", "The remaining notes are on the crystal's structure and ground state.", "r²SCAN puts the magnetic metals Cr, Fe and Co too low in energy beside many of their compounds, so one that has been made can seem unstable, most of all where that element is among its competing phases.", "A non-collinear magnetic order, of which none was calculated, may be lower.", "r²SCAN can give a metal moments that are too large, or that the real one lacks, and can choose the wrong order."], "caution": "The crystal's structure or ground state is in some doubt; see the notes after the results.", "values": {"plasma_frequency_eV": 2.44, "rms_fermi_velocity_1e5_m_per_s": 2.16, "resistivity_times_mean_free_path_1e-16_ohm_m2": 32.1, "lowest_plasma_frequency_eV": 2.04, "highest_plasma_frequency_eV": 2.62, "resistivity_times_mean_free_path_along_best_axis_1e-16_ohm_m2": 24.8, "resistivity_times_mean_free_path_along_worst_axis_1e-16_ohm_m2": 76.9, "spin_polarisation_of_current_percent": -34}, "structure": {"cell": {"a": 3.663, "c": 14.56}, "sites": [["Hf", "1a", 0, 0, 0], ["Hf", "2g", 0, 0, 0.2568], ["Cr", "1b", 0, 0, 0.5], ["Ni", "1c", 0.5, 0.5, 0], ["Ni", "1d", 0.5, 0.5, 0.5], ["Ni", "2h", 0.5, 0.5, 0.2543], ["Ni", "4i", 0, 0.5, 0.1275], ["Ni", "4i", 0, 0.5, 0.3831]], "relaxed_in": "r²SCAN", "starting_structure": "a guess, made by putting other elements into a known structure and scaling its cell"}, "ground_state": {"method": "r²SCAN", "program": "dft", "energy_above_hull_meV_per_atom": 41, "magnetic_order": "ferromagnetic", "kind_of_order_is_decided_in_this_method": false}, "notes_on_the_results": {"notes": ["The plasma frequency is 2.62 eV in the ab plane and 2.04 along c, with a root mean square of 2.44.", "The resistivity times λ is 24.8 × 10⁻¹⁶ Ω m² in the ab plane and 76.9 along c, with a harmonic mean of 32.1.", "The mean plasma frequency is 1.40 eV for the majority spin and 2.00 eV for the minority spin, which add in squares. In these sums the two spins have 0.57 and 0.03 states per eV and atom, with root-mean-square velocities of 1.26 and 8.62 × 10⁵ m/s. With one relaxation time, the current's spin polarisation is 34%, in favour of the minority spin.", "The remaining notes are on the crystal's structure and ground state.", "The magnetic order is undecided, since the lowest states are too close to rank with confidence."]}, "run_times": {"this_property": ["r²SCAN single point with band energies, 12 runs (16 atoms, 2,048 k-points, spin-polarised): from 52 s (bands at 160 k-points) to 3.5 min (bands at 231 k-points) on 16 vCPUs, summing to 24 min.", "BoltzTraP2, band interpolation and Boltzmann transport, 4 runs (16 atoms, 26 bands): from 18 s (56 irreducible k-points) to 20 s (693 irreducible k-points) on 4 vCPUs (AMD EPYC), summing to 75 s.", "Together these used 6.6 vCPU-hours."]}}